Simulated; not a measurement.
{"formula": "SrZrO3", "space_group": "R-3", "property": "refractive index and optical absorption", "method": {"name": "r²SCAN by independent particles, moved to HSE06's gap, without excitons, local fields, phonons or spin–orbit coupling", "program": "dft", "known_error": "In our tests on 54 crystals with direct gaps over 1.2 eV, it missed the refractive index measured below the gap by 3% on average, while Abbe numbers were about a quarter too high, and absorption near the edge was often only half the measured."}, "notes": ["The onsets share the error of HSE06's gap. In our tests on 19 crystals other than halides to which it gave over 6 eV, HSE06 missed the measured gap, mostly an edge of absorption, by 0.65 eV on average, and was usually too narrow.", "The remaining notes are on the crystal's structure and ground state.", "The gap in r²SCAN is typically 20 to 30% too narrow, by our tests."], "structure": {"cell": {"a": 5.689, "c": 16.04}, "sites": [["Sr", "6c", 0, 0, 0.1344], ["Zr", "6c", 0, 0, 0.3471], ["O", "18f", 0.0162, 0.4049, 0.926]], "relaxed_in": "r²SCAN", "starting_structure": "a calculated one from the Open Quantum Materials Database"}, "values": {"refractive_index_at_long_wavelengths": 1.91, "electronic_permittivity": 3.63, "refractive_index_at_589_nm": 1.94, "refractive_index_at_589_nm_by_polarisation": {"across c": 1.96, "along c": 1.9}, "birefringence_at_long_wavelengths": 0.052, "birefringence_at_589_nm": 0.056, "abbe_number": 42, "onset_of_direct_absorption_at_1_per_μm_eV": 6.45, "onset_above_band_gap_eV": 0.12, "onset_of_direct_absorption_at_10_per_μm_eV": 6.62, "direct_absorption_at_589_nm_per_μm": 0, "efficiency_of_an_ideal_solar_cell_0.5_μm_thick_by_direct_absorption_percent": 0.0}, "ground_state": {"method": "r²SCAN", "program": "dft", "energy_above_hull_meV_per_atom": 69, "magnetic_order": "none"}, "notes_on_the_results": {"notes": ["Every transition is moved up by 0.98 eV, which makes the least direct gap 6.39 eV, as in HSE06. The band gap in HSE06 is 6.33 eV, and without phonons nothing is absorbed between the two.", "The transition across r²SCAN's least direct gap, at Γ, is weak: its Kane energy 2|p|²/m is 0.40 eV, as a mean over polarisations (0.00 across c and 1.2 along c). The first transition at that point whose mean Kane energy is 1 eV or more lies 0.27 eV higher.", "The polarisations' onsets lie close together: their spread, from where one reaches 1 per μm to where all do, is 0.01 eV.", "Up to 13 eV, the mean ε₂, smoothed by 0.1 eV, has peaks of 5.8 at 7.8 eV, 5.4 at 9.2 eV and 4.6 at 11.6 eV.", "The remaining notes are on the crystal's structure and ground state.", "The crystal lies 69 meV per atom above another structure of this formula, a measured one (COD 1528398) in space group Pnma."]}, "run_times": {"this_property": ["HSE06 single point with band energies (10 atoms, 50 k-points, bands at 6 k-points): 15 s on 16 vCPUs (AMD EPYC).", "r²SCAN single point with independent-particle optics (10 atoms, 5×5×5 k-mesh, 92 bands, k·p interpolation between the k-points): 38 s on 4 vCPUs (AMD EPYC).", "r²SCAN single point with independent-particle optics (10 atoms, 5×5×5 k-mesh, 1 k-point for the optics, 41 empty bands): 8 s on 4 vCPUs (AMD EPYC).", "Together these used 7.1 vCPU-minutes."]}}